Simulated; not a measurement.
{"material": "amorphous Zr₀.₉Al₀.₁O₁.₉₅ on Si", "family": "amorphous insulators on silicon, germanium and other cubic channels", "design": {"channel": "Si", "host": "Zr", "guest": "Al", "share": 0.1, "nitrogen": 0}, "what": "one periodic stack of amorphous Zr₀.₉Al₀.₁O₁.₉₅ and Si(001), with two interfaces", "formula": "Al4Zr34O90Si88", "method": "A stack is periodic, with two abrupt interfaces on Si(001), and has no native oxide, interlayer, hydrogen or fixed charge. The insulator has just enough extra anions to take the electrons of the faces' cut bonds. The insulator was melted and quenched between the faces by the learned potential PET-MAD, with every mass set to 25 u, under restraints that keep the channel whole, its back bonds free of anions, the anions apart and the film unpolarised. Then r²SCAN relaxed it for up to about eight steps at one k-point, with the channel's inner planes held, and lined up the two sides by the potentials at their atoms. The insulator's edges are medians over 6 cells of the glass alone, which PET-MAD quenched and r²SCAN relaxed. They are from PBE0 with 1/ε∞ of exact exchange, in one snapshot of PET-MAD's zero-point and 300 K vibrations. The channel's edges are HSE06's at r²SCAN's lattice, with the valence edge raised as spin–orbit coupling raises r²SCAN's. The code is our DFT code, but for the channel's lattice and spin–orbit shift and the glass's ε∞, which are VASP's.", "check_against_measurements": {"summary": "This method failed its check, against internal photoemission from one group on 12 channels and photoemission from seven groups on silicon. Between channels, a change in the insulator's conduction edge over the channel's valence edge was 0.68 eV off (root mean square), where 0.5 was allowed and predicting no change gives 0.70. A change of insulator was 0.69 eV off for electrons, against 0.64, and 0.87 for holes, against 0.92. Without silica, both were about twice as far off as predicting no change. Against internal photoemission, the conduction edges of insulators other than silica lay 0.5 eV too low on silicon, on average, and 0.5 eV too high on germanium. Barriers for holes were 0.7 eV too high on average, and Al₂O₃'s and HfO₂'s on silicon 0.9 to 2.3 eV too high. Nine of the alloy channels weren't compared, SiGe among them. The channel's gap, which the barrier for electrons subtracts, is unchecked, as are the density, the permittivity and the bonds.", "properties": {}}, "caveats": ["The potential feels no long-range field, and it sets where the ions near the interface end up, and so the interface's dipole. Melting eight pairs again in r²SCAN moved their mean barriers by up to 0.7 eV, and the standard errors leave that out.", "A stack has a gap if r²SCAN gives it over 0.3 eV at its one k-point. The others are averaged in, and the mean is unsound if they are the majority.", "By our own rule, a cell is partly crystallised if its cations' strongest Bragg peak is over half a perfect crystal's. Glassy ones have 0.15 to 0.4 of it, and some lie between.", "The hybrid's gaps of these glasses can miss those of real films by about 2 eV either way. Silica's is 9.9 eV against a measured 8.9 (Afanas'ev and Stesmans, 2000)."], "why_null": "On silicon, melts by this potential put the conduction edges of Al₂O₃, AlN and ZrO₂ 0.9 to 1.7 eV below those from internal photoemission, so such melts' barriers are left null where the cations are mostly Al or mostly Zr.", "against_photoemission": "This very pair wasn't compared. In the check's ZrO₂ on Si, the insulator's conduction edge over the channel's valence edge is 0.57 eV below the median of 3 series of measurements (whose values span 1.0 eV), and the barrier for holes is 0.30 eV above the median of 3 series of measurements (whose values span 0.6 eV). This design may miss by another amount.", "this_stack": {"electron_barrier_ev": null, "hole_barrier_ev": null, "r2scan_gap_at_one_k_point_ev": 1.218}, "mean_of_all_stacks": {"electron_barrier_ev": null, "hole_barrier_ev": null, "percent_with_a_gap": 100.0}, "partly_crystallised": false, "strongest_bragg_peak_of_the_cations": 0.237, "mean_atom_of_the_channel_faces": {"bonds_to_insulator_anions": 2.0, "bonds_to_insulator_cations": 0.0, "bonds_along_the_face": 0.0, "share_with_under_four_bonds": 0.0}, "largest_force_left_ev_angstrom": 0.032, "quench_ps": 13.8, "structure_from_learned_potential": {"lattice_angstrom": [[10.88, 0.0, 0.0], [0.0, 10.88, 0.0], [0.0, 0.0, 29.768]], "sites_fractional": [["Si", 0.0124, 0.0213, 0.4527], ["Si", 0.2336, 0.2169, 0.4638], ["Si", 0.0215, 0.5196, 0.4572], ["Si", 0.2326, 0.7205, 0.4585], ["Si", 0.5205, 0.0156, 0.4586], ["Si", 0.7256, 0.2222, 0.4576], ["Si", 0.508, 0.5327, 0.4577], ["Si", 0.7254, 0.7309, 0.4645], ["Si", 0.1283, 0.3676, 0.4156], ["Si", 0.3758, 0.1224, 0.414], ["Si", 0.1236, 0.8697, 0.4139], ["Si", 0.3748, 0.6306, 0.4081], ["Si", 0.6182, 0.3764, 0.4163], ["Si", 0.8715, 0.1292, 0.4086], ["Si", 0.6277, 0.8724, 0.4139], ["Si", 0.8724, 0.6279, 0.4155], ["Si", 0.0015, 0.2538, 0.3657], ["Si", 0.2504, 0.9968, 0.3675], ["Si", 0.9966, 0.7489, 0.367], ["Si", 0.2492, 0.4952, 0.3667], ["Si", 0.4976, 0.2518, 0.3676], ["Si", 0.7496, 0.9964, 0.3657], ["Si", 0.5021, 0.7554, 0.3651], ["Si", 0.749, 0.4982, 0.3686], ["Si", 0.125, 0.125, 0.3198], ["Si", 0.375, 0.375, 0.3198], ["Si", 0.125, 0.625, 0.3198], ["Si", 0.375, 0.875, 0.3198], ["Si", 0.625, 0.125, 0.3198], ["Si", 0.875, 0.375, 0.3198], ["Si", 0.625, 0.625, 0.3198], ["Si", 0.875, 0.875, 0.3198], ["Si", 0.0, 0.0, 0.2741], ["Si", 0.25, 0.25, 0.2741], ["Si", 0.0, 0.5, 0.2741], ["Si", 0.25, 0.75, 0.2741], ["Si", 0.5, 0.0, 0.2741], ["Si", 0.75, 0.25, 0.2741], ["Si", 0.5, 0.5, 0.2741], ["Si", 0.75, 0.75, 0.2741], ["Si", 0.125, 0.375, 0.2284], ["Si", 0.375, 0.125, 0.2284], ["Si", 0.125, 0.875, 0.2284], ["Si", 0.375, 0.625, 0.2284], ["Si", 0.625, 0.375, 0.2284], ["Si", 0.875, 0.125, 0.2284], ["Si", 0.625, 0.875, 0.2284], ["Si", 0.875, 0.625, 0.2284], ["Si", 0.0, 0.25, 0.1827], ["Si", 0.25, 0.0, 0.1827], ["Si", 0.0, 0.75, 0.1827], ["Si", 0.25, 0.5, 0.1827], ["Si", 0.5, 0.25, 0.1827], ["Si", 0.75, 0.0, 0.1827], ["Si", 0.5, 0.75, 0.1827], ["Si", 0.75, 0.5, 0.1827], ["Si", 0.125, 0.125, 0.1371], ["Si", 0.375, 0.375, 0.1371], ["Si", 0.125, 0.625, 0.1371], ["Si", 0.375, 0.875, 0.1371], ["Si", 0.625, 0.125, 0.1371], ["Si", 0.875, 0.375, 0.1371], ["Si", 0.625, 0.625, 0.1371], ["Si", 0.875, 0.875, 0.1371], ["Si", 0.9965, 0.0077, 0.0904], ["Si", 0.2456, 0.2544, 0.0892], ["Si", 0.0023, 0.5013, 0.0904], ["Si", 0.2475, 0.75, 0.0905], ["Si", 0.5015, 0.0032, 0.0915], ["Si", 0.7481, 0.2516, 0.0897], ["Si", 0.4993, 0.5052, 0.0905], ["Si", 0.7471, 0.7503, 0.0912], ["Si", 0.1266, 0.3857, 0.0401], ["Si", 0.3793, 0.1312, 0.0461], ["Si", 0.1251, 0.8835, 0.0466], ["Si", 0.3734, 0.6275, 0.0432], ["Si", 0.6299, 0.3869, 0.0446], ["Si", 0.8724, 0.1304, 0.0412], ["Si", 0.628, 0.881, 0.0453], ["Si", 0.8752, 0.6271, 0.0463], ["Si", 0.976, 0.2821, 0.997], ["Si", 0.2715, 0.9885, 0.0018], ["Si", 0.9819, 0.7735, 0.004], ["Si", 0.2791, 0.4855, 0.9916], ["Si", 0.4874, 0.277, 0.0023], ["Si", 0.7724, 0.9767, 0.9957], ["Si", 0.4779, 0.7808, 0.0025], ["Si", 0.7716, 0.4938, 0.9958], ["O", 0.0388, 0.4466, 0.6849], ["O", 0.5363, 0.6506, 0.6961], ["O", 0.1688, 0.4448, 0.5811], ["O", 0.2249, 0.6684, 0.6064], ["Zr", 0.0619, 0.0295, 0.5525], ["O", 0.4825, 0.8324, 0.7759], ["O", 0.6968, 0.7564, 0.7637], ["O", 0.0029, 0.8435, 0.5659], ["Al", 0.3499, 0.5561, 0.8898], ["O", 0.2907, 0.7426, 0.5095], ["O", 0.3929, 0.9337, 0.8715], ["O", 0.6512, 0.9602, 0.5827], ["O", 0.8796, 0.8728, 0.986], ["O", 0.727, 0.7122, 0.6061], ["Zr", 0.5763, 0.4541, 0.6966], ["Zr", 0.3627, 0.7919, 0.8321], ["Zr", 0.1054, 0.2836, 0.7162], ["Zr", 0.3144, 0.5634, 0.5523], ["Zr", 0.2337, 0.0154, 0.7602], ["Zr", 0.2393, 0.7, 0.7349], ["Zr", 0.9682, 0.5686, 0.7355], ["O", 0.1155, 0.9239, 0.6591], ["Zr", 0.1096, 0.424, 0.8154], ["O", 0.4631, 0.9555, 0.5044], ["Zr", 0.5715, 0.1085, 0.6129], ["O", 0.8392, 0.3916, 0.5982], ["O", 0.2895, 0.4609, 0.8439], ["O", 0.6021, 0.2552, 0.5778], ["O", 0.5583, 0.2336, 0.9568], ["O", 0.8609, 0.5486, 0.792], ["O", 0.4611, 0.6671, 0.8664], ["O", 0.3082, 0.5571, 0.6979], ["O", 0.1578, 0.0301, 0.8446], ["Zr", 0.8112, 0.8232, 0.7116], ["O", 0.234, 0.3445, 0.7701], ["Zr", 0.9162, 0.3367, 0.5432], ["O", 0.3918, 0.421, 0.5835], ["O", 0.8896, 0.8537, 0.6457], ["O", 0.2231, 0.839, 0.7857], ["Zr", 0.2887, 0.0674, 0.8914], ["O", 0.7435, 0.3538, 0.8741], ["O", 0.6276, 0.8641, 0.6812], ["Al", 0.5368, 0.3821, 0.6026], ["O", 0.8696, 0.3844, 0.9769], ["O", 0.4611, 0.3122, 0.7376], ["Zr", 0.1814, 0.5142, 0.6496], ["O", 0.5843, 0.5178, 0.7652], ["O", 0.9032, 0.0456, 0.5902], ["O", 0.5267, 0.3534, 0.8238], ["O", 0.2296, 0.0443, 0.9536], ["O", 0.3171, 0.8985, 0.7086], ["O", 0.029, 0.2635, 0.842], ["O", 0.8776, 0.1265, 0.8808], ["Zr", 0.2845, 0.0108, 0.6432], ["Zr", 0.0772, 0.6424, 0.901], ["O", 0.1352, 0.1232, 0.6171], ["Zr", 0.0659, 0.7647, 0.6217], ["O", 0.6246, 0.1177, 0.4723], ["O", 0.3996, 0.0743, 0.7775], ["O", 0.636, 0.0738, 0.7454], ["Al", 0.3806, 0.2426, 0.6876], ["Zr", 0.62, 0.6538, 0.9053], ["O", 0.2525, 0.5348, 0.94], ["O", 0.4308, 0.8892, 0.6207], ["O", 0.3847, 0.6321, 0.7778], ["O", 0.7427, 0.3901, 0.6926], ["Zr", 0.5424, 0.3042, 0.8952], ["O", 0.3721, 0.1466, 0.6028], ["O", 0.3756, 0.3705, 0.9872], ["O", 0.9469, 0.9902, 0.5002], ["Zr", 0.5557, 0.1806, 0.7921], ["O", 0.618, 0.6269, 0.4743], ["Zr", 0.5092, 0.9516, 0.7222], ["O", 0.8286, 0.6314, 0.6932], ["Zr", 0.7182, 0.442, 0.8116], ["Zr", 0.9915, 0.0784, 0.8263], ["O", 0.2453, 0.3326, 0.6642], ["Zr", 0.8119, 0.5437, 0.6325], ["Zr", 0.9214, 0.3083, 0.8962], ["O", 0.4975, 0.3229, 0.6564], ["O", 0.9546, 0.2076, 0.6865], ["O", 0.6112, 0.1211, 0.8532], ["O", 0.7677, 0.7888, 0.5122], ["O", 0.7271, 0.5606, 0.9502], ["O", 0.4548, 0.6874, 0.5745], ["O", 0.381, 0.2186, 0.884], ["O", 0.8542, 0.9468, 0.8252], ["O", 0.4554, 0.0893, 0.6773], ["O", 0.1011, 0.6775, 0.6895], ["Zr", 0.8061, 0.8665, 0.5726], ["O", 0.9329, 0.7615, 0.7585], ["O", 0.7951, 0.2657, 0.5025], ["Zr", 0.3853, 0.8586, 0.5527], ["O", 0.0594, 0.2238, 0.5482], ["O", 0.1287, 0.5868, 0.775], ["O", 0.2359, 0.6875, 0.8722], ["O", 0.8601, 0.007, 0.7129], ["O", 0.133, 0.102, 0.4737], ["O", 0.2809, 0.254, 0.5137], ["Zr", 0.7342, 0.9995, 0.8796], ["Zr", 0.8217, 0.7405, 0.8195], ["O", 0.3721, 0.8818, 0.99], ["O", 0.7227, 0.2738, 0.7756], ["O", 0.7221, 0.0134, 0.9463], ["O", 0.9639, 0.4732, 0.5042], ["O", 0.9607, 0.7259, 0.8634], ["O", 0.6995, 0.6006, 0.8459], ["O", 0.022, 0.2403, 0.9473], ["O", 0.0447, 0.7049, 0.9618], ["O", 0.9754, 0.6077, 0.6148], ["O", 0.0703, 0.1123, 0.7646], ["Al", 0.5484, 0.6839, 0.7571], ["O", 0.1354, 0.6109, 0.4731], ["Zr", 0.9648, 0.0366, 0.6542], ["Zr", 0.7768, 0.1942, 0.7124], ["Zr", 0.3912, 0.4431, 0.786], ["O", 0.9991, 0.379, 0.7626], ["O", 0.244, 0.1368, 0.7041], ["O", 0.607, 0.5179, 0.6277], ["O", 0.7064, 0.1408, 0.6571], ["Zr", 0.5579, 0.7315, 0.6329], ["O", 0.0231, 0.4712, 0.8797], ["Zr", 0.2363, 0.2685, 0.5802], ["O", 0.4943, 0.476, 0.9075], ["O", 0.5324, 0.7343, 0.9556], ["O", 0.7015, 0.8157, 0.8767], ["O", 0.2308, 0.9444, 0.5718], ["O", 0.4143, 0.5072, 0.499]]}, "structure_after_r2scan": {"lattice_angstrom": [[10.88, 0.0, 0.0], [0.0, 10.88, 0.0], [0.0, 0.0, 29.768]], "sites_fractional": [["Si", 0.0216, 0.0185, 0.4471], ["Si", 0.2317, 0.2244, 0.4596], ["Si", 0.0301, 0.5209, 0.4593], ["Si", 0.2399, 0.7216, 0.4556], ["Si", 0.523, 0.0233, 0.4585], ["Si", 0.7358, 0.2218, 0.4593], ["Si", 0.5145, 0.5261, 0.4566], ["Si", 0.7229, 0.7328, 0.4639], ["Si", 0.1277, 0.373, 0.4139], ["Si", 0.381, 0.1295, 0.4134], ["Si", 0.131, 0.8675, 0.4104], ["Si", 0.3799, 0.6257, 0.4075], ["Si", 0.6269, 0.3734, 0.4168], ["Si", 0.8726, 0.1272, 0.4082], ["Si", 0.6258, 0.8746, 0.4144], ["Si", 0.8778, 0.631, 0.4182], ["Si", 0.0009, 0.2539, 0.3653], ["Si", 0.2562, 0.0005, 0.3665], ["Si", 0.9977, 0.7479, 0.3663], ["Si", 0.2498, 0.497, 0.3654], ["Si", 0.5029, 0.2547, 0.3668], ["Si", 0.7488, 0.9964, 0.3654], ["Si", 0.5031, 0.7557, 0.3648], ["Si", 0.7532, 0.5005, 0.3694], ["Si", 0.125, 0.125, 0.3198], ["Si", 0.375, 0.375, 0.3198], ["Si", 0.125, 0.625, 0.3198], ["Si", 0.375, 0.875, 0.3198], ["Si", 0.625, 0.125, 0.3198], ["Si", 0.875, 0.375, 0.3198], ["Si", 0.625, 0.625, 0.3198], ["Si", 0.875, 0.875, 0.3198], ["Si", 0.0, 0.0, 0.2741], ["Si", 0.25, 0.25, 0.2741], ["Si", 0.0, 0.5, 0.2741], ["Si", 0.25, 0.75, 0.2741], ["Si", 0.5, 0.0, 0.2741], ["Si", 0.75, 0.25, 0.2741], ["Si", 0.5, 0.5, 0.2741], ["Si", 0.75, 0.75, 0.2741], ["Si", 0.125, 0.375, 0.2284], ["Si", 0.375, 0.125, 0.2284], ["Si", 0.125, 0.875, 0.2284], ["Si", 0.375, 0.625, 0.2284], ["Si", 0.625, 0.375, 0.2284], ["Si", 0.875, 0.125, 0.2284], ["Si", 0.625, 0.875, 0.2284], ["Si", 0.875, 0.625, 0.2284], ["Si", 0.0, 0.25, 0.1827], ["Si", 0.25, 0.0, 0.1827], ["Si", 0.0, 0.75, 0.1827], ["Si", 0.25, 0.5, 0.1827], ["Si", 0.5, 0.25, 0.1827], ["Si", 0.75, 0.0, 0.1827], ["Si", 0.5, 0.75, 0.1827], ["Si", 0.75, 0.5, 0.1827], ["Si", 0.125, 0.125, 0.1371], ["Si", 0.375, 0.375, 0.1371], ["Si", 0.125, 0.625, 0.1371], ["Si", 0.375, 0.875, 0.1371], ["Si", 0.625, 0.125, 0.1371], ["Si", 0.875, 0.375, 0.1371], ["Si", 0.625, 0.625, 0.1371], ["Si", 0.875, 0.875, 0.1371], ["Si", 0.998, 0.0046, 0.0903], ["Si", 0.2465, 0.2517, 0.0896], ["Si", 0.0017, 0.5002, 0.0904], ["Si", 0.2481, 0.7486, 0.0906], ["Si", 0.5017, 0.0008, 0.0913], ["Si", 0.749, 0.2495, 0.0902], ["Si", 0.4993, 0.5039, 0.0908], ["Si", 0.7477, 0.7482, 0.0912], ["Si", 0.1238, 0.3799, 0.0406], ["Si", 0.3756, 0.1248, 0.0457], ["Si", 0.1243, 0.8784, 0.0457], ["Si", 0.3711, 0.6232, 0.0431], ["Si", 0.6277, 0.3816, 0.0454], ["Si", 0.8696, 0.1244, 0.0416], ["Si", 0.6252, 0.8745, 0.045], ["Si", 0.8723, 0.6222, 0.0456], ["Si", 0.9736, 0.2739, 0.9983], ["Si", 0.2709, 0.9807, 0.0008], ["Si", 0.9799, 0.7681, 0.0039], ["Si", 0.2764, 0.4771, 0.9936], ["Si", 0.4852, 0.2705, 0.0038], ["Si", 0.7697, 0.9694, 0.9968], ["Si", 0.4763, 0.773, 0.0017], ["Si", 0.7681, 0.4844, 0.9964], ["O", 0.03, 0.4227, 0.6844], ["O", 0.5305, 0.6261, 0.6978], ["O", 0.0966, 0.3765, 0.5906], ["O", 0.1874, 0.6274, 0.5966], ["Zr", 0.039, 0.9925, 0.5527], ["O", 0.4687, 0.8064, 0.774], ["O", 0.686, 0.731, 0.7654], ["O", 0.9706, 0.8164, 0.5657], ["Al", 0.342, 0.5348, 0.8903], ["O", 0.3054, 0.7498, 0.5054], ["O", 0.3837, 0.9069, 0.8696], ["O", 0.6028, 0.9387, 0.5838], ["O", 0.8788, 0.8686, 0.9856], ["O", 0.6955, 0.6931, 0.6073], ["Zr", 0.5501, 0.4313, 0.6963], ["Zr", 0.3497, 0.7656, 0.8305], ["Zr", 0.0889, 0.2597, 0.716], ["Zr", 0.3117, 0.5731, 0.5444], ["Zr", 0.2188, 0.9937, 0.7633], ["Zr", 0.2289, 0.6772, 0.7308], ["Zr", 0.9577, 0.546, 0.7327], ["O", 0.0958, 0.8911, 0.6559], ["Zr", 0.0951, 0.4067, 0.8145], ["O", 0.4552, 0.9687, 0.5035], ["Zr", 0.546, 0.1087, 0.6114], ["O", 0.8115, 0.3727, 0.5947], ["O", 0.2781, 0.4379, 0.8453], ["O", 0.5585, 0.2531, 0.5737], ["O", 0.5557, 0.2242, 0.9582], ["O", 0.8557, 0.5267, 0.7916], ["O", 0.4528, 0.6424, 0.8645], ["O", 0.3042, 0.5478, 0.689], ["O", 0.1584, 0.0164, 0.84], ["Zr", 0.7939, 0.7953, 0.7116], ["O", 0.2209, 0.3234, 0.7713], ["Zr", 0.9318, 0.3343, 0.5474], ["O", 0.3364, 0.4211, 0.5871], ["O", 0.8671, 0.8296, 0.6456], ["O", 0.2107, 0.8138, 0.7852], ["Zr", 0.2875, 0.0464, 0.8894], ["O", 0.7366, 0.3315, 0.8734], ["O", 0.6069, 0.8409, 0.6822], ["Al", 0.488, 0.3744, 0.6009], ["O", 0.8671, 0.3753, 0.9778], ["O", 0.4457, 0.2917, 0.7372], ["Zr", 0.1713, 0.4817, 0.6452], ["O", 0.5726, 0.4935, 0.7659], ["O", 0.8758, 0.0183, 0.5907], ["O", 0.5202, 0.3293, 0.8241], ["O", 0.2267, 0.0317, 0.9515], ["O", 0.2978, 0.8779, 0.7098], ["O", 0.0169, 0.2455, 0.8409], ["O", 0.875, 0.1052, 0.8824], ["Zr", 0.2619, 0.9849, 0.6443], ["Zr", 0.0715, 0.6213, 0.9026], ["O", 0.1121, 0.0951, 0.6181], ["Zr", 0.037, 0.7296, 0.6192], ["O", 0.6324, 0.1185, 0.4742], ["O", 0.3893, 0.0523, 0.7775], ["O", 0.6197, 0.051, 0.7447], ["Al", 0.362, 0.2182, 0.6898], ["Zr", 0.6122, 0.6348, 0.905], ["O", 0.2469, 0.5223, 0.9412], ["O", 0.3944, 0.8553, 0.6253], ["O", 0.3702, 0.6039, 0.7754], ["O", 0.718, 0.3779, 0.6883], ["Zr", 0.5443, 0.2864, 0.8962], ["O", 0.3504, 0.1129, 0.5995], ["O", 0.3751, 0.3647, 0.9877], ["O", 0.9652, 0.9651, 0.4936], ["Zr", 0.5462, 0.1556, 0.7936], ["O", 0.6201, 0.6243, 0.4735], ["Zr", 0.4897, 0.9319, 0.7216], ["O", 0.8168, 0.6086, 0.6923], ["Zr", 0.7113, 0.4211, 0.8104], ["Zr", 0.9838, 0.0591, 0.8267], ["O", 0.232, 0.3079, 0.6684], ["Zr", 0.7765, 0.514, 0.6319], ["Zr", 0.9162, 0.289, 0.8973], ["O", 0.4709, 0.2987, 0.6539], ["O", 0.9383, 0.1822, 0.6859], ["O", 0.6119, 0.0949, 0.8523], ["O", 0.7509, 0.7927, 0.5134], ["O", 0.7217, 0.5448, 0.9495], ["O", 0.4383, 0.6819, 0.5719], ["O", 0.3885, 0.1905, 0.8816], ["O", 0.8517, 0.9243, 0.8264], ["O", 0.4361, 0.069, 0.676], ["O", 0.089, 0.6503, 0.6858], ["Zr", 0.7716, 0.8495, 0.5766], ["O", 0.9214, 0.7406, 0.7565], ["O", 0.8107, 0.267, 0.5031], ["Zr", 0.3867, 0.8679, 0.5526], ["O", 0.0455, 0.1827, 0.5435], ["O", 0.1191, 0.5649, 0.7714], ["O", 0.2265, 0.664, 0.8711], ["O", 0.8387, 0.9836, 0.7112], ["O", 0.134, 0.1095, 0.4633], ["O", 0.2639, 0.2612, 0.5116], ["Zr", 0.7321, 0.9768, 0.881], ["Zr", 0.8165, 0.7175, 0.8196], ["O", 0.374, 0.877, 0.9879], ["O", 0.7093, 0.2532, 0.773], ["O", 0.715, 0.0008, 0.947], ["O", 0.9791, 0.4698, 0.5067], ["O", 0.9566, 0.6987, 0.8623], ["O", 0.6923, 0.5774, 0.8455], ["O", 0.0179, 0.2284, 0.9484], ["O", 0.0406, 0.7008, 0.9605], ["O", 0.9367, 0.5834, 0.6126], ["O", 0.0523, 0.0881, 0.764], ["Al", 0.5383, 0.6593, 0.7577], ["O", 0.1507, 0.6082, 0.4765], ["Zr", 0.9487, 0.0099, 0.6534], ["Zr", 0.7606, 0.1662, 0.7114], ["Zr", 0.3803, 0.4174, 0.7887], ["O", 0.9852, 0.3572, 0.7619], ["O", 0.227, 0.1111, 0.7058], ["O", 0.5682, 0.5012, 0.6267], ["O", 0.6838, 0.1296, 0.6554], ["Zr", 0.5296, 0.7107, 0.6352], ["O", 0.0166, 0.4501, 0.8802], ["Zr", 0.2075, 0.2365, 0.5762], ["O", 0.4866, 0.4552, 0.9075], ["O", 0.5274, 0.7209, 0.9545], ["O", 0.6985, 0.7929, 0.8766], ["O", 0.2155, 0.9244, 0.5672], ["O", 0.4259, 0.4971, 0.5]]}, "definitions": "The barrier for holes is the channel's valence edge less the insulator's, and that for electrons is the insulator's conduction edge less the channel's. By our own rule, the glass's valence edge passes over one filled level for every 20 anions, which in oxides usually puts it 0.2 to 0.7 eV under the highest, and with nitrogen can put it further. Its conduction edge passes over up to as many empty levels that are spread over fewer than ten atoms.", "run_times": ["r²SCAN and HSE06 on the channel's crystal in our DFT code (8 atoms): 26 s on 16 vCPUs (Intel Xeon).", "melt, quench and vibrations of the glass with PET-MAD, 6 runs (103 atoms): 2,084 to 2,220 s each on 4 vCPUs (AMD EPYC).", "r²SCAN relaxation of the glass in our DFT code, 6 runs (103 atoms): 127 to 911 s each on 16 vCPUs (AMD EPYC, Intel Xeon).", "levels of the glass in our DFT code, once with HSE06 and twice with dielectric-dependent PBE0, 6 runs (103 atoms): 203 to 425 s each on 16 vCPUs (AMD EPYC, Intel Xeon).", "melt and quench of the insulator on the channel with PET-MAD, 10 runs (216 atoms): 634 to 1,511 s each on 16 vCPUs (AMD EPYC, Intel Xeon).", "r²SCAN relaxation of the stack in our DFT code, 10 runs (216 atoms): 93 to 169 s each on 16 vCPUs (AMD EPYC, Intel Xeon)."]}